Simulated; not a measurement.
{"formula": "C12H8N2O4S2", "space_group": "C2/c", "property": "refractive index and optical absorption", "method": {"name": "r²SCAN+rVV10 by independent particles, moved to HSE06's gap, without excitons, local fields, phonons or spin–orbit coupling", "program": "dft", "known_error": "In our tests on three crystals of molecules or rare-gas atoms the refractive index was 6 to 9% too high, partly because their relaxed cells are denser than the measured ones."}, "notes": ["Local fields, which are strong in a molecule or a molecular ion, would lower the index most along its bonds, and can halve the birefringence, though they hardly changed a carbonate's.", "The onsets rest on HSE06's gap, which is too narrow in such crystals, and leave out excitons, which lower a real edge and so take back much of that error, or reverse it. In our two tests, that gap lay 0.3 and 0.4 eV above the measured edge of absorption.", "Coordinates of k are in the reciprocal axes of the conventional cell.", "The remaining notes are on the crystal's structure and ground state.", "In a crystal of molecules, the gap in r²SCAN+rVV10 was typically 35 to 45% narrower than by G₀W₀ in our tests."], "structure": {"cell": {"a": 6.886, "b": 14.145, "c": 12.565, "beta": 93.81}, "sites": [["C", "8f", 0.0045, 0.2261, 0.0091], ["C", "8f", 0.0348, 0.2188, 0.6014], ["C", "8f", 0.0655, 0.158, 0.4246], ["C", "8f", 0.1462, 0.144, 0.645], ["C", "8f", 0.1739, 0.0834, 0.4693], ["C", "8f", 0.2154, 0.0755, 0.5787], ["H", "8f", 0.0371, 0.1619, 0.3391], ["H", "8f", 0.0865, 0.2856, 0.0428], ["H", "8f", 0.1792, 0.1384, 0.7302], ["H", "8f", 0.2001, 0.4833, 0.3885], ["O", "8f", 0.1791, 0.4404, 0.0607], ["O", "8f", 0.2239, 0.0251, 0.3022], ["N", "8f", 0.2444, 0.0117, 0.399], ["S", "8f", 0.0747, 0.3065, 0.8224]], "relaxed_in": "r²SCAN+rVV10", "starting_structure": "a measured one from the Crystallography Open Database"}, "values": {"refractive_index_at_long_wavelengths": 1.97, "electronic_permittivity": 3.9, "refractive_index_at_589_nm": 2.12, "refractive_index_at_589_nm_by_polarisation": {"nearly perpendicular to the bc plane": 1.77, "along b": 2.19, "at 7° from c": 2.35}, "birefringence_at_long_wavelengths": 0.452, "birefringence_at_589_nm": 0.578, "abbe_number": 7.1, "onset_of_direct_absorption_at_1_per_μm_eV": 3.16, "onset_above_band_gap_eV": 0.02, "onset_of_direct_absorption_at_10_per_μm_eV": 3.19, "direct_absorption_at_589_nm_per_μm": 0, "efficiency_of_an_ideal_solar_cell_0.5_μm_thick_by_direct_absorption_percent": 3.0}, "ground_state": {"method": "r²SCAN+rVV10", "program": "dft", "energy_above_hull_meV_per_atom": 454, "magnetic_order": "none"}, "notes_on_the_results": {"notes": ["Every transition is moved up by 0.77 eV, which makes the least direct gap 3.16 eV, as in HSE06. That is also its band gap, to within 0.02 eV.", "The transition across r²SCAN+rVV10's least direct gap, at a point near k = (0.24, 0, −0.09), is weak: its Kane energy 2|p|²/m is 0.37 eV, as a mean over polarisations. The first transition at that point whose mean Kane energy is 1 eV or more lies 0.34 eV higher. But absorption is strong just above that gap, so the transition across the least direct gap doesn't describe the edge.", "Some polarisation reaches 1 per μm at 3.16 eV, and at 3.35 eV all of them do, a spread of 0.19 eV. The first polarisation lies at 17° from c and the last at 27° from a, 83° apart.", "Up to 10 eV, the mean ε₂, smoothed by 0.1 eV, has 6 peaks, of which the lowest in energy and the most prominent are 9.8 at 3.5 eV, 3.5 at 5.7 eV, 3.1 at 7.2 eV and 2.0 at 9.0 eV.", "Sunlight (AM1.5G) offers 1.2 mA/cm² above the band gap of 3.14 eV, of which a film 500 nm thick on a mirror, with no reflection at its front, absorbs 1.1. With only the radiative loss of a perfect absorber with that gap, a film's efficiency would be 3.0%."]}, "run_times": {"this_property": ["HSE06 single point with band energies (56 atoms, 24 k-points, bands at 7 k-points): 66 s on 32 vCPUs (Intel Xeon).", "r²SCAN+rVV10 single point with independent-particle optics (56 atoms, 30 k-points, 245 bands, k·p interpolation between the k-points): 42 s on 16 vCPUs (AMD EPYC).", "r²SCAN+rVV10 single point with independent-particle optics (56 atoms, 30 k-points, 1 k-point for the optics, 74 empty bands): 21 s on 16 vCPUs (AMD EPYC).", "Together these used 52 vCPU-minutes."]}}